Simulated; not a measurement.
{"series": "Permittivity and gap: perovskite ATiO₃ with 2 Er for Ti and 1 O vacancy in 8 formula units, in the lowest arrangement found, stress-free", "what_changes": "A", "about": "These values are gathered from the members' own records, and the series may have further members that aren't given here. A pair of members is compared in the methods that have both. The methods disagree on it if two put it in opposite orders, each by more than any stated margin, and it's otherwise too close to tell if one is within that margin. Signs are counted likewise. A percentage is null where the mean size is within the margin. Agreement between methods doesn't show that they're right.", "quantities": [{"quantity": "1000 over the mean static permittivity", "methods_and_checks": [{"for": ["Ba"], "about": "DFT in VASP at 0 K, in small ordered cells, from structures that the learned potential PET-MAD proposed. Each functional has its own relaxations. A ferroelectric cell's permittivity is that of one frozen domain. So a dopant or strain that makes it more polar can lower it here, and yet raise it at room temperature, by bringing the Curie point nearer. No such permittivity has a check against measurements. Of the checks against measurements that bear on such cells, r²SCAN+rVV10 passed 2 and missed 3, as the members' records say. It missed the check of changes with doping and alloying. A doped cell is one arrangement in one shape of cell, either of which can decide the sign of a change."}, {"for": ["Ca"], "about": "DFT in VASP at 0 K, in small ordered cells, from structures that the learned potential PET-MAD proposed. Each functional has its own relaxations. A ferroelectric cell's permittivity is that of one frozen domain. So a dopant or strain that makes it more polar can lower it here, and yet raise it at room temperature, by bringing the Curie point nearer. No such permittivity has a check against measurements. Of the checks against measurements that bear on such cells, r²SCAN+rVV10 passed 2 and missed 3, as the members' records say. It missed the check of changes with doping and alloying. A doped cell is one arrangement in one shape of cell, either of which can decide the sign of a change. Undoped CaTiO₃'s permittivity in r²SCAN+rVV10 is about 290 to 590 along its axes, against a measured 170 at room temperature (quoted by Železný and others)."}, {"for": ["Sr"], "about": "DFT in VASP at 0 K, in small ordered cells, from structures that the learned potential PET-MAD proposed. Each functional has its own relaxations. A ferroelectric cell's permittivity is that of one frozen domain. So a dopant or strain that makes it more polar can lower it here, and yet raise it at room temperature, by bringing the Curie point nearer. No such permittivity has a check against measurements. Of the checks against measurements that bear on such cells, r²SCAN+rVV10 passed 2 and missed 3, as the members' records say. It missed the check of changes with doping and alloying. A doped cell is one arrangement in one shape of cell, either of which can decide the sign of a change. Undoped SrTiO₃ is slightly ferroelectric here in r²SCAN+rVV10 and PBEsol, but not in the LDA, so a change that undoes this can raise its permittivity. The real crystal isn't polar even when cold, because of its ions' quantum motion, which is left out here."}], "members": [{"member": "Ba", "note": "By formal charges, its ions' shifts give a polarisation in µC/cm² of 17.1 in r²SCAN+rVV10, 17.8 in PBEsol and 16.3 in the LDA.", "r²SCAN+rVV10": 38.5, "PBEsol": 34.9, "LDA": 33.6}, {"member": "Ca", "note": "By formal charges, its ions' shifts give a polarisation in µC/cm² of 19.6 in r²SCAN+rVV10, 20.2 in PBEsol and 19.2 in the LDA. Its own record lists a doubt.", "r²SCAN+rVV10": 29.6, "PBEsol": 28.8, "LDA": 27.1}, {"member": "Sr", "note": "By formal charges, its ions' shifts give a polarisation in µC/cm² of 12.8 in r²SCAN+rVV10, 13.8 in PBEsol and 12.9 in the LDA. Its own record lists a doubt.", "r²SCAN+rVV10": 30.3, "PBEsol": 30.3, "LDA": 27.4}], "agreement": {"margin": 0.5, "all methods": {"on_each_member's_sign": {"agree": 3, "disagree": 0}, "on_each_pair's_order": {"agree": 2, "disagree": 0, "too_close_to_tell": 1}}, "PBEsol against r²SCAN+rVV10": {"on_each_member's_sign": {"agree": 3, "disagree": 0}, "on_each_pair's_order": {"agree": 3, "disagree": 0}, "mean_difference": -1.47, "mean_absolute_difference_as_percent_of_the_mean_size": 4.5, "mean_absolute_difference_in_changes_between_members_as_percent_of_their_mean_size": 40.4}, "LDA against r²SCAN+rVV10": {"on_each_member's_sign": {"agree": 3, "disagree": 0}, "on_each_pair's_order": {"agree": 2, "disagree": 0, "too_close_to_tell": 1}, "mean_difference": -3.43, "mean_absolute_difference_as_percent_of_the_mean_size": 10.5, "mean_absolute_difference_in_changes_between_members_as_percent_of_their_mean_size": 27.0}}}, {"quantity": "the permittivity between fields of ±1 MV/cm along the most polarisable axis", "methods_and_checks": ["DFT in VASP at 0 K, in small ordered cells, from structures that the learned potential PET-MAD proposed. Each functional has its own relaxations. Of the checks against measurements that bear on such cells, r²SCAN+rVV10 passed none and missed 1, as the members' records say. A doped cell is one arrangement in one shape of cell, either of which can decide the sign of a change."], "members": [{"member": "Ba", "r²SCAN+rVV10": 26.6, "PBEsol": 29.7, "LDA": 29.9}, {"member": "Ca", "note": "Its own record lists a doubt.", "r²SCAN+rVV10": 51.7, "PBEsol": 54.2, "LDA": 48.4}, {"member": "Sr", "note": "Its own record lists a doubt.", "r²SCAN+rVV10": 40.3, "PBEsol": 39.2, "LDA": 132.0}], "agreement": {"margin": 1.5, "all methods": {"on_each_member's_sign": {"agree": 3, "disagree": 0}, "on_each_pair's_order": {"agree": 2, "disagree": 1}}, "PBEsol against r²SCAN+rVV10": {"on_each_member's_sign": {"agree": 3, "disagree": 0}, "on_each_pair's_order": {"agree": 3, "disagree": 0}, "mean_difference": 1.5, "mean_absolute_difference_as_percent_of_the_mean_size": 5.6, "mean_absolute_difference_in_changes_between_members_as_percent_of_their_mean_size": 16.7}, "LDA against r²SCAN+rVV10": {"on_each_member's_sign": {"agree": 3, "disagree": 0}, "on_each_pair's_order": {"agree": 2, "disagree": 1}, "mean_difference": 30.6, "mean_absolute_difference_as_percent_of_the_mean_size": 82.9, "mean_absolute_difference_in_changes_between_members_as_percent_of_their_mean_size": 378.5}}}, {"quantity": "the gap, in eV", "methods_and_checks": ["DFT in VASP at 0 K, in small ordered cells, from structures that the learned potential PET-MAD proposed. Each functional has its own relaxations, but for the hybrids and any G₀W₀, which are on the r²SCAN+rVV10 structures. Of the checks against measurements that bear on such cells, HSE06 passed 1 and missed none, as the members' records say. A doped cell is one arrangement in one shape of cell, either of which can decide the sign of a change."], "members": [{"member": "Ba", "r²SCAN+rVV10": 3.02, "PBEsol": 2.73, "LDA": 2.69, "HSE06": 4.17, "dielectric-dependent hybrid": 4.44}, {"member": "Ca", "note": "Its own record lists a doubt.", "r²SCAN+rVV10": 3.55, "PBEsol": 3.14, "LDA": 3.08, "HSE06": 4.78, "dielectric-dependent hybrid": 5.09}, {"member": "Sr", "note": "Its own record lists a doubt.", "r²SCAN+rVV10": 3.31, "PBEsol": 2.94, "LDA": 2.88, "HSE06": 4.5, "dielectric-dependent hybrid": 4.81}], "agreement": {"margin": 0.02, "all methods": {"on_each_member's_sign": {"agree": 3, "disagree": 0}, "on_each_pair's_order": {"agree": 3, "disagree": 0}}, "PBEsol against r²SCAN+rVV10": {"on_each_member's_sign": {"agree": 3, "disagree": 0}, "on_each_pair's_order": {"agree": 3, "disagree": 0}, "mean_difference": -0.357, "mean_absolute_difference_as_percent_of_the_mean_size": 10.8, "mean_absolute_difference_in_changes_between_members_as_percent_of_their_mean_size": 22.6}, "LDA against r²SCAN+rVV10": {"on_each_member's_sign": {"agree": 3, "disagree": 0}, "on_each_pair's_order": {"agree": 3, "disagree": 0}, "mean_difference": -0.41, "mean_absolute_difference_as_percent_of_the_mean_size": 12.4, "mean_absolute_difference_in_changes_between_members_as_percent_of_their_mean_size": 26.4}, "HSE06 against r²SCAN+rVV10": {"on_each_member's_sign": {"agree": 3, "disagree": 0}, "on_each_pair's_order": {"agree": 3, "disagree": 0}, "mean_difference": 1.19, "mean_absolute_difference_as_percent_of_the_mean_size": 36.1, "mean_absolute_difference_in_changes_between_members_as_percent_of_their_mean_size": 15.1}, "dielectric-dependent hybrid against r²SCAN+rVV10": {"on_each_member's_sign": {"agree": 3, "disagree": 0}, "on_each_pair's_order": {"agree": 3, "disagree": 0}, "mean_difference": 1.49, "mean_absolute_difference_as_percent_of_the_mean_size": 45.1, "mean_absolute_difference_in_changes_between_members_as_percent_of_their_mean_size": 22.6}}}]}